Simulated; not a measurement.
{"formula": "BiGaCr2S6", "space_group": "P2_1/m", "property": "lattice thermal conductivity", "of": {"temperature_K": 600}, "method": {"name": "the phonons' Boltzmann equation with three-phonon, four-phonon and isotope scattering but none by spins, and wave-like tunnelling between branches, on forces from r²SCAN", "program": "The DFT code, phono3py 4.13 and FourPhonon 1.3, with our own scripts for the force constants", "known_error": "In our test of r²SCAN near 300 K on 44 crystals that are bonded in three dimensions, it lay typically 13% above single crystals' measured values and 50% above polycrystals', and one in ten was off by a factor of 2. None of those was a metal or a magnet, or held hydrogen."}, "notes": ["The crystal is taken as perfectly ordered, and any mixing of its elements on one kind of site, as in a solid solution, would usually lower the conductivity, and greatly if their masses differ widely.", "The conductivity is a mean over directions, for the perfect lattice as it is at 0 K, whether or not that survives to this temperature.", "The force constants were fitted to the forces in 36 randomly displaced supercells, with Born charges found by perturbation theory with PBEsol+U, on the crystal as relaxed in that, with a U of 2.8 eV on Cr.", "The forces are those of the antiferromagnetic state that was calculated, at 0 K. Heat that the spins carry is left out, and so is their scattering of phonons. That scattering would lower the lattice's part, above all where the spins are disordered. In our test at 300 K, MnF₂, MnO and MnTe, and NiO and Fe₂O₃ with a U, came out at 0.7 to 1.4 times their measured conductivities, but Cr₂O₃ at 3.4 times.", "The strongest bonds set the cubic forces' share, which says little of a loosely held atom.", "The carriers' medians are weighted by the heat that each mode carries, and that of the free path needn't be the product of the other two. These medians follow whichever modes still carry the heat, so more scattering can raise them.", "The carriers' speed along a direction is only its part that way, and the figures that name no direction are of the mean.", "Branches are counted from the lowest at each wavevector.", "The phonons' mesh has 325 wavevectors, and a listed mode's share of the heat is that of all its equivalent wavevectors together. The modes nearest Γ also stand for the longer waves that the mesh misses, so their shares, and those of the lowest frequencies, depend on the mesh.", "Tunnelling between branches is in the conductivity, and is left out of the shares of the heat and of the medians.", "The heat capacity and the diffusivity too are the vibrations' alone.", "Wavevectors q are in the reciprocal axes of the conventional cell.", "The vibrations are calculated without spin–orbit coupling, which can shift them with such heavy atoms.", "The remaining notes are on the crystal's structure and ground state.", "With spin–orbit coupling a gap in r²SCAN is usually too narrow, so it needn't be nearer the real one than the gap without.", "r²SCAN can choose the wrong magnetic order, or give one to a crystal that really has none."], "caution": "The crystal's structure or ground state is in some doubt; see the notes after the results.", "structure": {"cell": {"a": 10.769, "b": 3.654, "c": 11.616, "beta": 115.67}, "sites": [["Bi", "2e", 0.0894, 0.25, 0.3681], ["Ga", "2e", 0.6587, 0.25, 0.9042], ["Cr", "2e", 0.244, 0.25, 0.764], ["Cr", "2e", 0.4569, 0.25, 0.3583], ["S", "2e", 0.0412, 0.25, 0.8035], ["S", "2e", 0.249, 0.25, 0.1498], ["S", "2e", 0.4499, 0.25, 0.7216], ["S", "2e", 0.6396, 0.25, 0.5684], ["S", "2e", 0.649, 0.25, 0.0928], ["S", "2e", 0.8549, 0.25, 0.3911]], "relaxed_in": "r²SCAN", "starting_structure": "a calculated one from the Open Quantum Materials Database"}, "values": {"conductivity_W_per_m_K": 3.0, "conductivity_by_axis_W_per_m_K": {"a": 1.2, "b": 6.5, "c": 1.5}, "principal_conductivities_W_per_m_K": [1.1, 1.5, 6.5], "isotopically_pure_conductivity_W_per_m_K": 3.1, "conductivity_in_100_nm_grains_W_per_m_K": 2.4, "conductivity_by_axis_within_one_100_nm_grain_W_per_m_K": {"a": 0.78, "b": 5.5, "c": 1.1}, "frequency_below_which_heat_is_carried_in_100_nm_grains_cm-1": {"50%": 89, "90%": 171}, "percent_of_heat_by_the_lowest_three_branches_in_100_nm_grains": 23, "lattice_thermal_diffusivity_mm2_per_s": 1.6, "isochoric_heat_capacity_MJ_per_m3_K": 1.95, "heat_carriers": {"median_free_path_nm": 15, "median_speed_km_per_s": 2.0, "median_lifetime_ps": 6.6, "percent_of_heat_capacity_that_carries_half_the_heat": 2.8}, "heat_carriers_along_the_best_direction": {"median_speed_km_per_s": 1.8, "median_lifetime_ps": 6.0, "percent_of_heat_capacity_that_carries_half_the_heat": 3.3}, "heat_carriers_along_the_worst_direction": {"median_speed_km_per_s": 1.8, "median_lifetime_ps": 27, "percent_of_heat_capacity_that_carries_half_the_heat": 0.08}, "frequency_below_which_heat_is_carried_cm-1": {"50%": 77, "90%": 162}, "percent_of_heat_by_frequency_cm-1": {"0 to 20": 9, "20 to 40": 20, "40 to 60": 10, "60 to 80": 14, "80 to 100": 11, "100 to 120": 11, "120 to 140": 11, "140 to 160": 5, "160 to 180": 4, "180 to 200": 2, "over 200": 4}, "percent_of_heat_by_branch": {"1": 10, "2": 11, "3": 13, "4": 3, "5": 5, "6": 5, "7 to 60": 53}, "modes_that_carry_the_most_heat": [{"branch": 3, "at": "q = (0, 1/13, 0)", "equivalent_wavevectors": 2, "frequency_cm-1": 36, "speed_km_per_s": 4.6, "lifetime_ps": 24, "percent_of_heat": 2.4}, {"branch": 3, "at": "q = (1/5, 0, 0)", "equivalent_wavevectors": 2, "frequency_cm-1": 28, "speed_km_per_s": 3.8, "lifetime_ps": 39, "percent_of_heat": 2.3}, {"branch": 1, "at": "q = (1/5, 0, −1/5)", "equivalent_wavevectors": 2, "frequency_cm-1": 19, "speed_km_per_s": 2.4, "lifetime_ps": 70, "percent_of_heat": 1.6}, {"branch": 2, "at": "q = (1/5, 1/13, 0)", "equivalent_wavevectors": 4, "frequency_cm-1": 27, "speed_km_per_s": 2.5, "lifetime_ps": 33, "percent_of_heat": 1.5}, {"branch": 3, "at": "q = (0, 0, 1/5)", "equivalent_wavevectors": 2, "frequency_cm-1": 27, "speed_km_per_s": 3.2, "lifetime_ps": 36, "percent_of_heat": 1.4}, {"branch": 2, "at": "q = (0, 1/13, 1/5)", "equivalent_wavevectors": 4, "frequency_cm-1": 26, "speed_km_per_s": 2.2, "lifetime_ps": 34, "percent_of_heat": 1.3}, {"branch": 1, "at": "q = (1/5, 0, 0)", "equivalent_wavevectors": 2, "frequency_cm-1": 15, "speed_km_per_s": 2.5, "lifetime_ps": 47, "percent_of_heat": 1.2}, {"branch": 3, "at": "q = (1/5, 0, −1/5)", "equivalent_wavevectors": 2, "frequency_cm-1": 26, "speed_km_per_s": 3.3, "lifetime_ps": 27, "percent_of_heat": 1.2}], "heat_capacity_weighted_anharmonic_linewidth_percent_of_frequency": 2.0, "cubic_forces_at_classical_thermal_displacements_percent_of_harmonic": 23, "four_phonon_percent_of_heat_carrying_phonons_scattering": 12, "tunnelling_percent_of_conductivity": 7}, "ground_state": {"method": "r²SCAN", "program": "dft", "energy_above_hull_meV_per_atom": 4, "magnetic_order": "antiferromagnetic"}, "notes_on_the_results": {"notes": ["The direction of the lowest principal value lies 2° from the normal to b and c.", "The conductivity would be 16% higher without four-phonon scattering, and 5% lower in the relaxation-time approximation.", "Our own correction for the longest sound waves, which phono3py's mesh samples poorly, gives 9% of the conductivity.", "The grains' walls are taken to scatter every phonon. The conductivity in grains includes 0.22 W/(m K) of tunnelling, which was calculated again with the walls' scattering added to the modes' widths. The values by axis within one grain include tunnelling.", "Tunnelling isn't calculated again for the mean values without four-phonon scattering and with one isotope of each element, but is held at 0.22 W/(m K).", "By the fitted force constants, the lowest optical mode at Γ is 38 cm⁻¹, moving the atoms mostly along b, with 90% of its kinetic energy on Bi; and the lowest mode of the waves that double the cell, at q = (0, 0, 1/2), is 16 cm⁻¹, with 54% of its kinetic energy on Bi, 26% on S and 14% on Cr. Under 40 cm⁻¹ the fit can be off by tens of cm⁻¹, and can hide a weak instability. A mode can be low because its atoms are heavy, so these shares needn't show which atom is held most loosely.", "A separate calculation of its harmonic spectrum, by frozen waves, found no imaginary mode at its own wavevectors.", "The remaining notes are on the crystal's structure and ground state.", "The ground state's band edges weren't searched for again with spin–orbit coupling, so its gap with that may be too wide.", "Without a U, the gap in r²SCAN of a compound with moments on an open d shell can be several times too narrow."]}, "run_times": {"this_property": ["Drawing of randomly displaced supercells: 3 s on 4 vCPUs (AMD EPYC).", "r²SCAN single point, 40 runs (spin-polarised): from 44 s (120 atoms, 4 k-points) to 9.3 min (200 atoms, 12 k-points) on 16 vCPUs, summing to 79 min.", "PBEsol+U single point, 2 runs (40 atoms, spin-polarised): 18 s (21 k-points) and 24 s (64 k-points) on 16 vCPUs (AMD EPYC).", "PBEsol+U relaxation, 2 runs (40 atoms, spin-polarised): 38 s (54 k-points, 2 steps) and 40 s (24 k-points, 8 steps) on 16 vCPUs (AMD EPYC).", "PBEsol+U single point with band energies, 3 runs (40 atoms, 54 k-points, spin-polarised): from 27 s (bands at 9 k-points) to 75 s (bands at 66 k-points) on 16 vCPUs (AMD EPYC), summing to 2.3 min.", "PBEsol+U DFPT permittivity and Born charges with their ground state (40 atoms, 36 k-points, further k-points of its own for the field's response, spin-polarised): 3.7 min on 16 vCPUs (AMD EPYC).", "phono3py and FourPhonon, phonon Boltzmann transport with three-phonon scattering and randomly sampled four-phonon processes, after a fit of force constants to given forces (20 atoms, 325 three-phonon q-points): 7.4 min on 16 vCPUs (AMD EPYC).", "Together these used 25 vCPU-hours."]}}